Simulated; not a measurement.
{"formula": "Nd3Au3Bi4", "space_group": "I-43d", "property": "orbital make-up of the electronic states", "method": {"name": "r²SCAN+rVV10, with Löwdin's projections of the states", "program": "our DFT code", "known_error": "In our tests on 61 crystals, our DFT code and VASP agreed within 0.05 eV on a centre and 1 point on a share nine times in ten, but another choice of orbitals often changes a share by 10 to 60% of itself, and typically moves a centre by 0.1 eV, or by 0.3 for an early metal's d and 0.7 for a metal's p."}, "notes": ["Our DFT code projects the states on free atoms' orbitals, made orthogonal by Löwdin's method, and our own script averages over energy, so counts and shares are approximate.", "A shell's centre is the mean energy of the middle 80% of its filled states, over all its element's atoms, and its marks are the means around their 10% and 90% points. Its count includes its share of the bonds, so a formally empty shell has one too.", "Energies are from the valence-band top, and states are counted down to −12 eV, or −17 for Nd 5d, Bi 6s and Bi 6p. A shell may have gaps between its marks, so its centre is a mean and needn't be a level. Weight in a distant band can pull a mark far out, and the centre too.", "The shares of the highest filled and the lowest empty state are means over any states that are degenerate with them. Those within 0.3 eV can differ, since a flatter band nearby can outweigh that state.", "The rest of the states lies in shells that aren't named, such as most elements' outer s, or in no orbital, as between the atoms. Most metals' empty p shells aren't projected on, so their neighbours' counts and shares take in part of that weight.", "The d shell of Nd is wide enough to take in part of the neighbours' states, so its weight in the filled states can be too high.", "These states are calculated without spin–orbit coupling, which would split Au 5d and Bi 6p, and could mix or swap the make-up of the band edges.", "The remaining notes are on the crystal's structure and ground state.", "Nd is calculated as trivalent, with its 4f electrons held in the core, so their moment and levels are left out. Its PAW file is pslibrary's, regenerated with an added f projector that was set by agreement with VASP.", "The ground state leaves out spin–orbit coupling, which may narrow or close its gap.", "Without spin–orbit coupling, the gap in r²SCAN+rVV10 of a compound of Pb, Bi or Po can be far wider than the real one, as it is in PbTe and Bi₂Te₃."], "caution": "The crystal's structure or ground state is in some doubt; see the notes after the results.", "structure": {"cell": {"a": 10.212}, "sites": [["Nd", "12a", 0.375, 0, 0.25], ["Au", "12b", 0.875, 0, 0.25], ["Bi", "16c", 0.0887, 0.0887, 0.0887]], "relaxed_in": "r²SCAN+rVV10", "starting_structure": "a calculated one from the Materials Project"}, "values": {"filled_shells": {"Nd 5d": {"electrons_per_atom": 2.2, "centre_eV": -2.31, "lower_mark_eV": null, "upper_mark_eV": -0.4}, "Au 5d": {"electrons_per_atom": 9.6, "centre_eV": -4.92, "lower_mark_eV": -5.5, "upper_mark_eV": -3.8}, "Bi 6s": {"electrons_per_atom": 1.7, "centre_eV": -10.85, "lower_mark_eV": -11.6, "upper_mark_eV": -6.2}, "Bi 6p": {"electrons_per_atom": 3.6, "centre_eV": -2.44, "lower_mark_eV": -5.6, "upper_mark_eV": -0.4}}, "shares_within_0.3_eV_of_the_valence_band_top_percent": {"Bi 6p": 56, "Nd 5d": 30, "Au 5d": 5, "Bi 6s": 1, "the rest": 8}, "shares_within_0.3_eV_of_the_conduction_band_bottom_percent": {"Nd 5d": 42, "Bi 6p": 23, "Bi 6s": 7, "Au 5d": 6, "the rest": 22}, "shares_of_the_highest_filled_state_percent": {"Bi 6p": 59, "Nd 5d": 28, "Au 5d": 3, "Bi 6s": 1, "the rest": 10}, "shares_of_the_lowest_empty_state_percent": {"Nd 5d": 34, "Bi 6p": 20, "Bi 6s": 10, "Au 5d": 6, "the rest": 30}}, "ground_state": {"method": "r²SCAN+rVV10", "program": "our DFT code", "energy_above_hull_meV_per_atom": 0, "magnetic_order_without_4f_moments": "none"}, "notes_on_the_results": {"notes": ["Part of Nd 5d lies far down, among the s bands, which pull its lower mark down to −7.2 eV, so that isn't given as a value.", "The remaining notes are on the crystal's structure and ground state.", "A further run in VASP shows that spin–orbit coupling may open, close or invert a gap in the ground state."]}, "run_times": {"this_property": ["Our DFT code, r²SCAN+rVV10 single point with density of states (20 atoms, 4×4×4 k-mesh, 8×8×8 k-mesh for the density of states): 65 s on 16 vCPUs (AMD EPYC)."]}}